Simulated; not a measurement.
{"formula": "Ca6IrPt", "space_group": "P-31c", "property": "relaxed structure and formation energy", "method": {"name": "r²SCAN", "program": "our DFT code", "known_error": "On alloys and other crystals with few anions or none in our tests, it missed measured formation enthalpies by 0.05 eV per atom and volumes by 1.5% on average. Its competing phases and elements may have used any of our builds. Put on one zero, their energies agreed within 0.13 meV per atom in nine of ten, but about one magnetic run in fifty ended in another state."}, "notes": ["A learned potential took the relaxation's first steps, and DFT finished it. No distortion of lower symmetry was looked for, except any that an order of spins or orbitals brings, so the crystal may be unstable against one.", "The values with spin–orbit coupling rest on a further run, with no atom moved. All the others leave it out. In our tests on six compounds, our DFT code and VASP differed by 0.01 eV per atom on average in the coupling's effect on the formation energy.", "The hull is built from a list of measured and predicted phases of these elements, in the same method. Most of those were relaxed by a learned potential and then loosely by DFT, which in a few left the potential's cell as it was.", "In our tests the cohesive energies of 22 transition metals missed by 0.4 eV per atom on average, and a compound carries its elements' errors in proportion.", "The states at the Fermi level are averaged over about 0.1 eV.", "The formation energy is relative to fcc Ca, fcc Ir and fcc Pt.", "Our list of phases has no other structure of this formula, so none was compared."], "structure": {"cell": {"a": 6.852, "c": 13.388}, "sites": [["Ca", "12i", 0.0071, 0.3305, 0.1225], ["Ir", "2b", 0, 0, 0], ["Pt", "2c", "1/3", "2/3", 0.25]], "relaxed_in": "r²SCAN", "before_relaxation": {"source": "a calculated one from the Alexandria database", "space_group": "P-31c", "cell": {"a": 6.853, "c": 13.403}, "sites": [["Ca", "12i", 0.003, 0.3304, 0.1226], ["Ir", "2b", 0, 0, 0], ["Pt", "2c", "1/3", "2/3", 0.25]]}}, "values": {"formation_energy_eV_per_atom": -0.437, "energy_above_hull_meV_per_atom": 53, "cohesive_energy_eV_per_atom": 3.6, "band_gap_eV": 0.0, "states_at_fermi_level_per_eV_per_atom": 0.51, "unenhanced_sommerfeld_coefficient_mJ_per_K2_per_mol_of_atoms": 1.21, "density_g_per_cm3": 3.83, "volume_Å3_per_atom": 34.02, "magnetic_order": "none", "formation_energy_with_spin_orbit_eV_per_atom": -0.406, "band_gap_with_spin_orbit_eV": 0.0, "states_at_fermi_level_with_spin_orbit_per_eV_per_atom": 0.5, "dimensions_of_bonding": 3, "is_polar": false, "nearest_neighbours_Å": {"Ca–Ir": 2.78, "Ca–Pt": 2.84}, "neighbours": {"Ca": "1 Ir at 2.78 Å and 1 Pt at 2.84 Å (Ir–Ca–Pt 135°)", "Ir": "6 Ca at 2.78 Å [octahedron]", "Pt": "6 Ca at 2.84 Å [octahedron, angles 88 to 94°]"}, "shortest_distances_of_other_pairs_Å": {"Ca–Ca": 3.88}, "lowest_mixture_of_other_formulas": [{"formula": "Ca5Pt2", "space_group": "C2/c", "share_of_atoms": 0.438, "formation_energy_eV_per_atom": -0.738, "structure_is_from": "the Materials Project"}, {"formula": "Ca4Ir", "space_group": "I4_1/amd", "share_of_atoms": 0.312, "formation_energy_eV_per_atom": -0.276, "structure_is_by_analogy": true}, {"formula": "Ca3Ir", "space_group": "Pnma", "share_of_atoms": 0.25, "formation_energy_eV_per_atom": -0.327, "structure_is_from": "Alexandria"}], "energy_above_that_mixture_meV_per_atom": 53}, "notes_on_the_results": {"notes": ["No moments survive from a start with parallel spins."]}, "run_times": {"relaxation_and_ground_state": ["The learned potential PET-MAD, first guess at the structure, which DFT may not use (16 atoms): 16 s on 4 vCPUs (AMD EPYC).", "Our DFT code, r²SCAN single point, 2 runs (16 atoms): 17 s (75 k-points, light settings) and 67 s (32 k-points, spin-polarised) on 4 vCPUs (Intel Xeon).", "Our DFT code, r²SCAN single point, 2 runs (16 atoms): 8 s (256 k-points) and 21 s (75 k-points, spin-polarised, light settings) on 16 vCPUs.", "Our DFT code, r²SCAN relaxation (16 atoms, 75 k-points, 4 steps): 17 s on 16 vCPUs (Intel Xeon).", "Our DFT code, r²SCAN single point with band energies (16 atoms, 108 k-points, bands at 69 k-points): 38 s on 16 vCPUs (Intel Xeon).", "Our DFT code, r²SCAN single point with density of states (16 atoms, 48 k-points, 384-point k-mesh for the density of states): 12 s on 16 vCPUs (AMD EPYC).", "Our DFT code, r²SCAN+SOC single point with density of states (16 atoms, 48 k-points, 384-point k-mesh for the density of states): 35 s on 16 vCPUs (AMD EPYC).", "Together these used 42 vCPU-minutes."]}}